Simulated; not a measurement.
{"formula": "Bi2InGaO6", "space_group": "P2_1/c", "property": "refractive index and optical absorption", "method": {"name": "r²SCAN by independent particles, moved to HSE06's gap, without excitons, local fields, phonons or spin–orbit coupling", "program": "dft", "known_error": "In our tests on 54 crystals with direct gaps over 1.2 eV, it missed the refractive index measured below the gap by 3% on average, while Abbe numbers were about a quarter too high, and absorption near the edge was often only half the measured."}, "notes": ["The onsets share the error of HSE06's gap. In our tests on 56 compounds of Tl, Pb or Bi, HSE06 without spin–orbit coupling missed the measured gap by 0.5 eV on average, and was usually too wide.", "Coordinates of k are in the reciprocal axes of the conventional cell.", "The remaining notes are on the crystal's structure and ground state.", "With spin–orbit coupling a gap in r²SCAN is usually too narrow, so it needn't be nearer the real one than the gap without."], "caution": "Some of these results are doubtful; see the notes after them.", "structure": {"cell": {"a": 5.47, "b": 5.849, "c": 9.618, "beta": 124.33}, "sites": [["Bi", "4e", 0.2329, 0.0464, 0.7425], ["In", "2a", 0, 0, 0], ["Ga", "2d", 0.5, 0, 0.5], ["O", "4e", 0.147, 0.1778, 0.4576], ["O", "4e", 0.2651, 0.7084, 0.4424], ["O", "4e", 0.3716, 0.0378, 0.2612]], "relaxed_in": "r²SCAN", "starting_structure": "a calculated one from the Alexandria database"}, "values": {"refractive_index_at_long_wavelengths": 2.37, "electronic_permittivity": 5.63, "refractive_index_at_589_nm": 2.47, "refractive_index_at_589_nm_by_polarisation": {"along b": 2.45, "at 11° from c": 2.47, "at 24° from a": 2.49}, "birefringence_at_long_wavelengths": 0.038, "birefringence_at_589_nm": 0.042, "abbe_number": 19, "onset_of_direct_absorption_at_1_per_μm_eV": 4.06, "onset_above_band_gap_eV": 0.09, "onset_of_direct_absorption_at_10_per_μm_eV": 4.24, "direct_absorption_at_589_nm_per_μm": 0, "efficiency_of_an_ideal_solar_cell_0.5_μm_thick_by_direct_absorption_percent": 0.0}, "ground_state": {"method": "r²SCAN", "program": "dft", "energy_above_hull_meV_per_atom": 68, "magnetic_order": "none"}, "notes_on_the_results": {"notes": ["Every transition is moved up by 0.65 eV, which makes the least direct gap 4.06 eV, as in HSE06. The band gap in HSE06 is 3.98 eV, and without phonons nothing is absorbed between the two.", "The transition across r²SCAN's least direct gap, at a point near k = (0.33, 0.01, −0.67), is allowed: its Kane energy 2|p|²/m is 1.04 eV, as a mean over polarisations.", "The polarisations' onsets lie close together: their spread, from where one reaches 1 per μm to where all do, is 0.04 eV.", "Up to 11 eV, the mean ε₂, smoothed by 0.1 eV, has peaks of 5.9 at 4.7 eV and 9.0 at 5.9 eV.", "Spin–orbit coupling, which is left out, narrows the least direct gap by 0.52 eV, and may move the onsets by as much.", "The remaining notes are on the crystal's structure and ground state.", "Without spin–orbit coupling, a wide gap in r²SCAN of an oxide of Bi is typically within about 10% of the measured edge of absorption."]}, "run_times": {"this_property": ["HSE06 single point with band energies (20 atoms, 24 k-points, bands at 11 k-points): 24 s on 16 vCPUs (AMD EPYC).", "r²SCAN single point with independent-particle optics (20 atoms, 72 k-points, 36-point k-mesh for the optics, 149 bands, k·p interpolation between the k-points): 70 s on 4 vCPUs (AMD EPYC).", "r²SCAN single point with independent-particle optics (20 atoms, 72 k-points, 1 k-point for the optics, 31 empty bands): 26 s on 4 vCPUs (AMD EPYC).", "Together these used 13 vCPU-minutes."]}}